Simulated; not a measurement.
{"formula": "Mg2GaVO6", "space_group": "R3", "property": "spin–orbit splittings at the band edges", "method": {"name": "r²SCAN with spin–orbit coupling", "program": "dft", "known_error": "In our tests on 11 semiconductors with no atom heavier than tellurium, r²SCAN's split-off energies were typically 5% under the measured ones (in Carrier and Wei, arXiv:cond-mat/0403409), while its gaps are usually too narrow, and its spin splittings have had only one test against measurement (Sakano et al., arXiv:1205.3005)."}, "notes": ["The bands, and so the gap, were made self-consistent with spin–orbit coupling, with no atom moved.", "Coordinates of k are in the reciprocal axes of the conventional cell.", "The remaining notes are on the crystal's structure and ground state.", "In our tests on thirteen oxides of pentavalent V, the gap in r²SCAN was from 13% narrower than the measured one to 30% wider, and more often wider."], "structure": {"cell": {"a": 5.047, "c": 13.56}, "sites": [["Mg", "3a", 0, 0, 0], ["Mg", "3a", 0, 0, 0.4943], ["Ga", "3a", 0, 0, 0.7234], ["V", "3a", 0, 0, 0.21], ["O", "9b", 0.0047, 0.3748, 0.9326], ["O", "9b", 0.0438, 0.682, 0.77]], "relaxed_in": "r²SCAN", "starting_structure": "a calculated one from the Alexandria database"}, "values": {"r²SCAN_gap_without_the_coupling_eV": 2.49, "r²SCAN_gap_with_the_coupling_eV": 2.48, "valence_top_at": "near k = (0, 0, 1)", "conduction_bottom_at": "zone-boundary point k = (0, 0, 1.5)", "valence_spin_splitting_meV": 20, "conduction_spin_splitting_meV": 0, "conduction_spin_splitting_coefficient_α_eV_Å": "under 0.05"}, "ground_state": {"method": "r²SCAN", "program": "dft", "energy_above_hull_meV_per_atom": 101, "magnetic_order": "none"}, "notes_on_the_results": {"notes": ["Without the coupling, neither edge is a threefold level that lies clear of the other bands, so no split-off energy is given.", "Spins at the valence edge: the band's two branches lie 20 meV apart, with their spins along [0 0 1]. The edge is a valley away from the k-points at which time reversal makes them meet, so it has no linear coefficient. Of such points the band comes nearest to the edge at the zone-boundary point k = (0, 0, 1.5), 25 meV lower, near which its branches part by 2αk, with α of 0.13 eV Å along [0 0 1] and next to nothing across it.", "Spins at the conduction edge: the band's two branches lie within 1 meV of each other. Near the zone-boundary point k = (0, 0, 1.5) they have no splitting that is linear in k, or one with a coefficient under 0.05 eV Å. The fit gives about 0.014, which is too small to be resolved here."]}, "run_times": {"this_property": ["r²SCAN+SOC single point with band energies (10 atoms, 98 k-points, with a search for the band edges over many further k-points): 15 s on 16 vCPUs (AMD EPYC)."]}}